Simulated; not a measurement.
{"formula": "Ba4Au3Si20", "space_group": "Pm-3n", "property": "surface energy and work function", "of": {"face": "(1 1 1)", "terminations": ["Si, with Ba at 0.31 Å and 3 Si at 0.78 Å beneath it as cut", "Si, with 3 Si at 0.78 Å beneath it as cut"]}, "method": {"name": "r²SCAN on a slab", "program": "dft", "known_error": "In our r²SCAN tests, work functions were 0.2 eV too low on average and up to 0.7 (37 faces of 16 crystals), and five elements' mean surface energies within 21% of measurement; compounds' are untested."}, "notes": ["The surface stress is rough: in our test on one face of a metal, it went from 0.8 to 1.9 N/m with the mesh and the thickness.", "The cut isn't flat, but goes round some atoms.", "The cut breaks 27.5 Ba–Si (3.33 to 4.04 Å), 4.2 Si–Si (2.40 Å), 3.2 Au–Si (2.47 Å) and 3.2 Ba–Au (3.70 Å) bonds per nm², for the two new faces together.", "The slab's two sides differ, so its energy and stress are their means, and any pair of numbers is in the order of the terminations.", "The slab is bare and stoichiometric. A learned potential (PET-OMat) chose its cut and starting positions, from which r²SCAN relaxed it, with its middle held. A reconstruction may have been missed, and no other thickness was tried.", "The values leave out spin–orbit coupling."], "structure": {"cell": {"a": 10.456}, "sites": [["Ba", "2a", 0, 0, 0], ["Ba", "6c", 0.25, 0, 0.5], ["Au", "6d", 0.25, 0.5, 0], ["Si", "16i", 0.1837, 0.1837, 0.1837], ["Si", "24k", 0, 0.1172, 0.3049]], "relaxed_in": "r²SCAN", "starting_structure": "a calculated one from the Materials Project", "slab": {"atoms": 108, "thickness_A": 12.1, "surface_cell": {"a": 14.79, "b": 14.79, "gamma": 60.0}}}, "values": {"mean_surface_energy_J_per_m2": 0.87, "work_function_eV": [3.6, 4.35], "mean_tensile_surface_stress_averaged_over_directions_N_per_m": 0.2, "outer_atoms_move_out_from_slab_middle_A": [{"Si": -0.34}, {"Si": -0.34}]}, "ground_state": {"method": "r²SCAN", "program": "dft", "energy_above_hull_meV_per_atom": 0, "magnetic_order": "none"}, "run_times": {"this_property": ["The learned potential PET-OMat, first guess at the structure, which DFT may not use (54 atoms): 8 s on 4 vCPUs (Intel Xeon).", "The learned potential PET-OMat, screening and relaxations of candidate slabs, 4 runs: from 2.0 min (at most 112 atoms, 1 face) to 3.9 min (at most 200 atoms, 3 faces) on 16 vCPUs (AMD EPYC), summing to 12 min.", "r²SCAN relaxation in a fixed cell, 5 runs (cell with vacuum): from 72 s (54 atoms, 16 k-points, 5 steps) to 3.4 min (108 atoms, 12 k-points, 8 steps) on 16 vCPUs (AMD EPYC), summing to 11 min.", "r²SCAN single point, 7 runs: from 72 s (54 atoms, 176 k-points) to 3.2 min (108 atoms, 24 k-points, cell with vacuum) on 16 vCPUs (AMD EPYC), summing to 13 min.", "r²SCAN single point (54 atoms, 252 k-points): 5.3 min on 4 vCPUs (Intel Xeon Platinum 8124M).", "Together these used 10 vCPU-hours.", "These runs were for 5 cuts of its faces together."]}}